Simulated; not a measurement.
{"formula": "CH3N5", "space_group": "P2_12_12_1", "property": "electric field gradients and quadrupole couplings", "method": {"name": "r²SCAN+rVV10", "program": "dft", "known_error": "In our tests on 74 crystals, 83 quadrupole couplings of various elements lay typically 10% from the measured ones, and within 25% four times in five, though small ones can be far off."}, "notes": ["The gradients are for atoms at rest. Vzz is the tensor's principal value of largest size. A coupling is the size of eQVzz/h, for the isotope's tabulated quadrupole moment Q (Stone, IAEA, INDC(NDS)-0833, 2021). A site's number counts its element's sites in the structure's order.", "Our tests had no ²H, and no ¹⁴N in a molecule. Where water or a CH₃, NH₃ or NH₄ group turns, a measured coupling is an average, and can be far smaller.", "The remaining notes are on the crystal's structure and ground state.", "In a crystal of molecules, the gap in r²SCAN+rVV10 was typically 35 to 45% narrower than by G₀W₀ in our tests."], "caution": "Some of these results are doubtful; see the notes after them.", "structure": {"cell": {"a": 3.487, "b": 5.07, "c": 17.748}, "sites": [["C", "4a", 0.1067, 0.1084, 0.3973], ["H", "4a", 0.155, 0.5021, 0.0052], ["H", "4a", -0.0504, 0.7407, 0.4339], ["H", "4a", 0.19, 0.1241, 0.8044], ["N", "4a", -0.0247, 0.9343, 0.4473], ["N", "4a", 0.1412, 0.7173, 0.7958], ["N", "4a", 0.2224, 0.5328, 0.8424], ["N", "4a", 0.2463, 0.9459, 0.829], ["N", "4a", 0.1216, 0.3703, 0.4066]], "relaxed_in": "r²SCAN+rVV10", "starting_structure": "a measured one from the Crystallography Open Database"}, "values": {"sites": {"C": {"Vzz_1e21_V_per_m2": -1.54, "asymmetry": 0.91}, "H1": {"Vzz_1e21_V_per_m2": 3.21, "asymmetry": 0.21, "isotope": "2H", "quadrupole_coupling_size_MHz": 0.222, "highest_NQR_line_MHz": 0.178}, "H2": {"Vzz_1e21_V_per_m2": 3.34, "asymmetry": 0.19, "isotope": "2H", "quadrupole_coupling_size_MHz": 0.231, "highest_NQR_line_MHz": 0.184}, "H3": {"Vzz_1e21_V_per_m2": 3.04, "asymmetry": 0.12, "isotope": "2H", "quadrupole_coupling_size_MHz": 0.21, "highest_NQR_line_MHz": 0.164}, "N1": {"Vzz_1e21_V_per_m2": -8.92, "asymmetry": 0.38, "Vzz_axis": "at 85° to the line to its nearest atom, an H", "isotope": "14N", "quadrupole_coupling_size_MHz": 4.41, "highest_NQR_line_MHz": 3.73}, "N2": {"Vzz_1e21_V_per_m2": -8.38, "asymmetry": 0.86, "Vzz_axis": "at 45° to its shortest bond (to N)", "isotope": "14N", "quadrupole_coupling_size_MHz": 4.14, "highest_NQR_line_MHz": 4.0}, "N3": {"Vzz_1e21_V_per_m2": -9.22, "asymmetry": 0.43, "Vzz_axis": "at 53° to its shortest bond (to N)", "isotope": "14N", "quadrupole_coupling_size_MHz": 4.56, "highest_NQR_line_MHz": 3.91}, "N4": {"Vzz_1e21_V_per_m2": -6.69, "asymmetry": 0.79, "Vzz_axis": "at 88° to the line to its nearest atom, an H", "isotope": "14N", "quadrupole_coupling_size_MHz": 3.31, "highest_NQR_line_MHz": 3.13}, "N5": {"Vzz_1e21_V_per_m2": 7.35, "asymmetry": 0.74, "Vzz_axis": "at 47° to its shortest bond (to C)", "isotope": "14N", "quadrupole_coupling_size_MHz": 3.63, "highest_NQR_line_MHz": 3.39}}}, "ground_state": {"method": "r²SCAN+rVV10", "program": "dft", "energy_above_hull_meV_per_atom": 214, "magnetic_order": "none"}, "notes_on_the_results": {"notes": ["By Löwdin's projections, N1's p orbital along the axis of Vzz holds 1.71 electrons, and the two across it 1.28 each on average; N2's p orbital along the axis of Vzz holds 1.46 electrons, and the two across it 1.07 each on average; N3's p orbital along the axis of Vzz holds 1.49 electrons, and the two across it 1.06 each on average. These counts move charge from anions to cations, so they compare only between sites with like neighbours, and to about 0.03 electron. In our tests such counts followed large changes of a gradient, but not always those of about 10%.", "Where the asymmetry is near 1, Vzz's sign and axis say little.", "The remaining notes are on the crystal's structure and ground state.", "Its volume ends 7% smaller than in the measured structure from which it began. The calculation leaves out thermal and zero-point expansion."]}, "run_times": {"this_property": ["r²SCAN+rVV10 single point with electric field gradients (36 atoms, 144 k-points): 16 s on 16 vCPUs (AMD EPYC).", "r²SCAN+rVV10 single point (36 atoms, 144 k-points): 20 s on 16 vCPUs (AMD EPYC).", "Together these used 9.6 vCPU-minutes."]}}